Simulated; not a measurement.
{"formula": "Tl3MoBr2Cl6", "space_group": "P-1", "property": "band gap", "method": {"name": "HSE06, without phonons or spin–orbit coupling", "program": "dft", "known_error": "In our one test on a magnet of a 4d or 5d metal HSE06's gap was about 2 eV wider than the measured one, and in 44 magnetic insulators of 3d metals it missed by 0.7 eV on average."}, "notes": ["Whether the gap is direct is judged in the zone of the magnetic cell, which is twice as large as the crystal's primitive cell and folds its bands.", "Spin–orbit coupling, which is left out, may narrow this gap.", "In our tests on 202 insulators with thallium, it took 0.15 eV off the gap in the median, and up to 1.0.", "An atomic sphere holds only a third to three quarters of a 4d or 5d ion's spin.", "The remaining notes are on the crystal's structure and ground state.", "r²SCAN+U+rVV10 can choose the wrong magnetic order, or give one to a crystal that really has none."], "caution": "The crystal's structure or ground state is in some doubt; see the notes after the results.", "values": {"band_gap_eV": 1.36, "gap_type": "indirect, but nearly direct", "least_direct_gap_eV": 1.39, "band_gap_with_spin_orbit_eV": null, "sizes_of_the_largest_moments_within_atomic_spheres_μB": {"Mo": 2.04}}, "structure": {"cell": {"a": 6.271, "b": 7.033, "c": 8.009, "alpha": 77.18, "beta": 75.2, "gamma": 88.78}, "sites": [["Tl", "1a", 0, 0, 0], ["Tl", "1c", 0, 0.5, 0], ["Tl", "1f", 0.5, 0, 0.5], ["Mo", "1g", 0, 0.5, 0.5], ["Br", "2i", 0.4774, 0.134, 0.1828], ["Cl", "2i", 0.0943, 0.7807, 0.6154], ["Cl", "2i", 0.2715, 0.3037, 0.6341], ["Cl", "2i", 0.2716, 0.6288, 0.2208]], "relaxed_in": "r²SCAN+U+rVV10 (U = 2.7 eV on Mo)", "starting_structure": "a calculated one from the Alexandria database"}, "ground_state": {"method": "r²SCAN+U+rVV10", "program": "dft", "energy_above_hull_meV_per_atom": 70, "band_gap_eV": 1.17, "band_gap_with_spin_orbit_eV": 1.18, "magnetic_order": "antiferromagnetic"}, "notes_on_the_results": {"notes": ["HSE06 with spin–orbit coupling isn't set up here for magnets. The change that the coupling makes in r²SCAN+U+rVV10 would leave a gap of 1.36 eV, but what it does to this partly filled shell there needn't hold in HSE06.", "The remaining notes are on the crystal's structure and ground state.", "The crystal's relaxation began in space group C2/m with 12 atoms in the primitive cell, and didn't keep that symmetry.", "The gap in r²SCAN+U+rVV10 may be too narrow, but a U on Mo or W can also open a gap in a crystal that is really a metal."]}, "run_times": {"this_property": ["HSE06 single point with band energies (24 atoms, 18 k-points, bands at 8 k-points, spin-polarised): 76 s on 32 vCPUs (Intel Xeon).", "PBEsol+U single point (24 atoms, 6 k-points, spin-polarised): 13 s on 4 vCPUs (Intel Xeon).", "HSE06 single point (24 atoms, 18 k-points, spin-polarised): 64 s on 32 vCPUs (Intel Xeon).", "Together these used 76 vCPU-minutes."]}}